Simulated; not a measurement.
{"formula": "MoHC2O3Cl6", "space_group": "P-1", "property": "relaxed structure and formation energy", "method": {"name": "r²SCAN+U+rVV10 (U = 2.7 eV on Mo)", "program": "dft", "known_error": "On molecular and organic crystals with hydrogen in our tests, none with a Hubbard U, it put 14 formation energies 0.1 eV per atom below their measured enthalpies, and made volumes 5% too small, on average. Its competing phases and elements may have used any of our builds. Put on one zero, their energies agreed within 0.13 meV per atom in nine of ten, but about one magnetic run in fifty ended in another state."}, "notes": ["DFT took every step of the relaxation. No distortion of lower symmetry was looked for, except any that an order of spins or orbitals brings, so the crystal may be unstable against one.", "The hull is built from a list of measured and predicted phases of these elements, in the same method. Most of those were relaxed by a learned potential and then loosely by DFT, which in a few left the potential's cell as it was.", "The energies of the metals with a U, and of O₂, F₂ and Cl₂, each have a shift that is fitted to measured formation enthalpies.", "A label such as C1 counts that element's sites, in the structure's order.", "Our list of phases has no other structure of this formula, so none was compared.", "r²SCAN+U+rVV10 can choose the wrong magnetic order, or give one to a crystal that really has none.", "A U can give moments to a compound with one d electron that really has none, as it does the metal SrVO₃, and VO₂, whose ions really pair."], "caution": "Some of these results are doubtful; see the notes after them.", "values": {"formation_energy_eV_per_atom": -0.883, "energy_above_hull_meV_per_atom": 143, "band_gap_eV": 2.72, "gap_is_direct": false, "least_direct_gap_eV": 2.77, "density_g_per_cm3": 2.51, "volume_Å3_per_atom": 19.42, "magnetic_order": "ferromagnetic", "kind_of_order_is_decided_in_this_method": false, "net_moment_μB_per_formula_unit": 1.0, "dimensions_of_bonding": 0, "is_polar": false, "nearest_neighbours_Å": {"H–O": 0.99, "C–O": 1.22, "C–C": 1.54, "Mo–O": 1.65, "C–Cl": 1.76, "H–Cl": 2.16, "Mo–Cl": 2.32}, "neighbours": {"Mo": "2 O at 1.65 and 2.33 Å and 4 Cl (1 at 2.32, 1 at 2.35 and 2 at 2.48 Å) [MoO₂Cl₄ octahedron, uneven bonds, angles 77 to 103°]", "H": "1 O at 0.99 Å, facing 1 Cl at 2.16 Å (O–H···Cl 156°)", "C1": "2 O at 1.22 and 1.30 Å (126° apart) and 1 C at 1.54 Å", "C2": "1 C at 1.54 Å and 3 Cl (2 at 1.76 and 1 at 1.79 Å)", "O1": "1 C at 1.22 Å and 1 Mo at 2.33 Å (C–O–Mo 135°)", "O2": "1 H at 0.99 Å and 1 C at 1.30 Å", "O3": "1 Mo at 1.65 Å", "Cl1": "1 H at 2.16 Å (bonded to another atom) and 1 Mo at 2.35 Å", "Cl2, Cl5 and Cl6": "1 C at 1.76 to 1.79 Å", "Cl3": "2 Mo at 2.48 Å (97° apart)", "Cl4": "1 Mo at 2.32 Å"}, "shortest_distances_of_other_pairs_Å": {"Mo–Mo": 3.7}, "lowest_mixture_of_other_formulas": [{"formula": "CO2", "space_group": "Pa-3", "share_of_atoms": 0.346, "formation_energy_eV_per_atom": -1.419, "structure_is_from": "the Materials Project"}, {"formula": "MoCl3", "space_group": "C2/m", "share_of_atoms": 0.308, "formation_energy_eV_per_atom": -1.308, "structure_is_from": "the Materials Project"}, {"formula": "CCl4", "space_group": "C2/c", "share_of_atoms": 0.192, "formation_energy_eV_per_atom": -0.224, "structure_is_from": "the Materials Project"}, {"formula": "HCl", "space_group": "Cmc2_1", "share_of_atoms": 0.154, "formation_energy_eV_per_atom": -0.576, "structure_is_from": "the Materials Project"}], "energy_above_that_mixture_meV_per_atom": 143}, "measured": ["Measured at 100 K: a = 5.938 Å, b = 7.406 Å, c = 12.038 Å, α = 83.08°, β = 88.50° and γ = 75.69° (Bortoluzzi et al., Dalton transactions, 2014; COD 7032664). The relaxed volume is 0.8% smaller. In the measured cell, the relaxed fractional coordinates put every atom within 0.28 Å of its measured place.", "Measured: volume 19.58 Å³/atom (100 K, diffraction)."], "structure": {"cell": {"a": 5.87, "b": 7.497, "c": 12.053, "alpha": 81.36, "beta": 89.04, "gamma": 74.44}, "sites": [["Mo", "2i", 0.1671, 0.3151, 0.4212], ["H", "2i", 0.0407, 0.7153, 0.8122], ["C", "2i", 0.1655, 0.4614, 0.8029], ["C", "2i", 0.2903, 0.2683, 0.8693], ["O", "2i", 0.1109, 0.4726, 0.7043], ["O", "2i", 0.1183, 0.5976, 0.862], ["O", "2i", 0.3494, 0.1799, 0.521], ["Cl", "2i", 0.0332, 0.0914, 0.3425], ["Cl", "2i", 0.0524, 0.1621, 0.8997], ["Cl", "2i", 0.1948, 0.6203, 0.4662], ["Cl", "2i", 0.4145, 0.3481, 0.2718], ["Cl", "2i", 0.4262, 0.284, 0.9951], ["Cl", "2i", 0.4978, 0.1411, 0.7836]], "relaxed_in": "r²SCAN+U+rVV10 (U = 2.7 eV on Mo)", "before_relaxation": {"source": "a measured one from the Crystallography Open Database", "space_group": "P-1", "cell": {"a": 5.938, "b": 7.406, "c": 12.038, "alpha": 83.08, "beta": 88.5, "gamma": 75.69}, "sites": [["Mo", "2i", 0.1337, 0.3437, 0.4254], ["H", "2i", 0.0757, 0.6923, 0.8132], ["C", "2i", 0.1764, 0.4526, 0.7975], ["C", "2i", 0.2881, 0.2626, 0.865], ["O", "2i", 0.1292, 0.4562, 0.6988], ["O", "2i", 0.136, 0.5936, 0.8549], ["O", "2i", 0.312, 0.2111, 0.5215], ["Cl", "2i", 0.0175, 0.1052, 0.3444], ["Cl", "2i", 0.0505, 0.1597, 0.8967], ["Cl", "2i", 0.2137, 0.6355, 0.4623], ["Cl", "2i", 0.3864, 0.3561, 0.2742], ["Cl", "2i", 0.4192, 0.2873, 0.9892], ["Cl", "2i", 0.4932, 0.1249, 0.7825]]}}, "notes_on_the_results": {"notes": ["Another state ties with parallel spins, which are shown by convention.", "Through its 2 O and 4 Cl, Mo shares an edge with 1 Mo. That count leaves out C.", "The strongest bonds, judged by their lengths, form separate Mo₂H₂C₄O₆Cl₁₂ groups, and the shortest contact between those is O–O at 2.91 Å.", "Started from a learned potential's guess instead, DFT ends with 14 of the 26 atoms over 0.15 Å from the places that are given, by up to 0.34 Å for Mo, in a cell that is strained by up to 3%, and with other spins. That is 925 meV higher for all 26 atoms together, or 36 meV per atom.", "The formation energy is relative to Mo's fitted energy, H₂ molecules, graphite, O₂'s fitted energy and Cl₂'s fitted energy.", "The magnetic order is undecided, since the lowest states are too close to rank with confidence.", "The gap depends on the order: in r²SCAN+U+rVV10 and on the same k-points, another state, with opposed spins and no net moment, has a gap that is 0.08 eV wider.", "Occupations of the d shells' natural orbitals, out of 1 for each spin, with U = 2.7 eV on Mo: Mo, majority 0.98, 0.44, 0.41, 0.40, 0.39 and minority 0.40 × 2, 0.33 × 2, 0.17.", "The electrons with a U may settle in several states, and this is the lowest that a search found in this cell.", "The band gap is indirect, from a point near k = (0.2, 0.03, −0.27) to the zone-boundary point k = (0.5, 0.5, 0). Both edges of the gap belong to the majority spin. The least direct gap within one spin lies at a point near k = (0.31, 0.23, −0.29). Here k is in the reciprocal axes of the conventional cell.", "A U works against bonds between atoms of Mo or W, and favours moments in their place. In our tests the U stretched the Mo–Mo pairs of four halides 0.6 to 0.7 Å beyond their measured lengths, which r²SCAN alone missed by 0.2 to 0.3. It stretched two other crystals' by 0.2, and left several as they were. In this crystal, atoms of Mo or W have moments, and their polyhedra share edges or faces. Not all such neighbours really bond. But if these do, their moments, their couplings and the gap may be false, and a form with shorter bonds may be more stable. An oxide may also seem much more stable than it is: of 36 with such moments, the U lowered the energy above the hull in 28, and by over 100 meV per atom in 11.", "The gap in r²SCAN+U+rVV10 may be too narrow, but a U on Mo or W can also open a gap in a crystal that is really a metal."]}, "run_times": {"relaxation_and_ground_state": ["The learned potential PET-MAD, first guess at the structure, which DFT may not use (26 atoms): 20 s on 4 vCPUs (Intel Xeon).", "r²SCAN+U+rVV10 single point, 29 runs: from 8 s (26 atoms, 18 k-points, spin-polarised, light settings) to 58 s (104 atoms, 12 k-points, spin-polarised, light settings) on 16 vCPUs (Intel Xeon), summing to 9.2 min.", "r²SCAN+U+rVV10 relaxation, 7 runs: from 29 s (26 atoms, 18 k-points, spin-polarised, 9 steps) to 52 s (26 atoms, 112 k-points, spin-polarised, 2 steps) on 16 vCPUs, summing to 4.8 min.", "r²SCAN+U+rVV10 search for the lowest filling of the orbitals, 2 runs (26 atoms, 6 k-points, spin-polarised, light settings): 39 s to 8.0 min each on 4 vCPUs (Intel Xeon).", "r²SCAN+U+rVV10 single point with band energies, 2 runs (26 atoms, 112 k-points, spin-polarised): 56 s (bands at 45 k-points) and 1.7 min (bands at 112 k-points) on 16 vCPUs (Intel Xeon).", "Together these used 5.0 vCPU-hours."]}}